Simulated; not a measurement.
{"series": "Responses to fields and strains: AlN with n Zn on cation sites and n Ge on cation sites, in a cell of 48 formula units, stress-free", "what_changes": "the number n", "about": "These values are gathered from the members' own records, and the series may have further members that aren't given here. A pair of members is compared in the methods that have both. The methods disagree on it if two put it in opposite orders, each by more than any stated margin, and it's otherwise too close to tell if one is within that margin. Signs are counted likewise. A percentage is null where the mean size is within the margin. Agreement between methods doesn't show that they're right.", "quantities": [{"quantity": "the wurtzite phase's static permittivity along c", "methods_and_checks": ["DFT, for one domain at 0 K, from structures that the learned potential PET-MAD proposed. Each functional has its own relaxations. Against measurements, the static permittivity of stress-free cells in r²SCAN+rVV10 had errors of −35 to +15% (9 values) in AlN and its alloys."], "members": [{"member": "n = 0 (Al48N48)", "r²SCAN+rVV10": 9.15, "r²SCAN": 9.17, "PBEsol": 9.79, "LDA": 9.53, "HSE06": 9.15}, {"member": "n = 2 (Al44Zn2Ge2N48)", "r²SCAN+rVV10": 9.31, "r²SCAN": 9.34, "PBEsol": 9.97, "LDA": 9.7, "HSE06": 9.29}, {"member": "n = 4 (Al40Zn4Ge4N48)", "r²SCAN+rVV10": 9.6, "r²SCAN": 9.64, "PBEsol": 10.3, "LDA": 10.0, "HSE06": 9.55}, {"member": "n = 6 (Al36Zn6Ge6N48)", "r²SCAN+rVV10": 9.76, "r²SCAN": 9.8, "PBEsol": 10.47, "LDA": 10.15, "HSE06": 9.68}, {"member": "n = 8 (Al32Zn8Ge8N48)", "r²SCAN+rVV10": 9.82, "r²SCAN": 9.87, "PBEsol": 10.54, "LDA": 10.2, "HSE06": 9.72}, {"member": "n = 12 (Al24Zn12Ge12N48)", "r²SCAN+rVV10": 10.2, "r²SCAN": 10.26, "PBEsol": 10.96, "LDA": 10.57, "HSE06": 10.01}], "agreement": {"margin": 0.05, "all methods": {"on_each_member's_sign": {"agree": 6, "disagree": 0}, "on_each_pair's_order": {"agree": 14, "disagree": 0, "too_close_to_tell": 1}}, "r²SCAN against r²SCAN+rVV10": {"on_each_member's_sign": {"agree": 6, "disagree": 0}, "on_each_pair's_order": {"agree": 15, "disagree": 0}, "mean_difference": 0.04, "mean_absolute_difference_as_percent_of_the_mean_size": 0.4, "mean_absolute_difference_in_changes_between_members_as_percent_of_their_mean_size": 3.7}, "PBEsol against r²SCAN+rVV10": {"on_each_member's_sign": {"agree": 6, "disagree": 0}, "on_each_pair's_order": {"agree": 15, "disagree": 0}, "mean_difference": 0.698, "mean_absolute_difference_as_percent_of_the_mean_size": 7.2, "mean_absolute_difference_in_changes_between_members_as_percent_of_their_mean_size": 11.4}, "LDA against r²SCAN+rVV10": {"on_each_member's_sign": {"agree": 6, "disagree": 0}, "on_each_pair's_order": {"agree": 14, "disagree": 0, "too_close_to_tell": 1}, "mean_difference": 0.385, "mean_absolute_difference_as_percent_of_the_mean_size": 4.0, "mean_absolute_difference_in_changes_between_members_as_percent_of_their_mean_size": 2.7}, "HSE06 against r²SCAN+rVV10": {"on_each_member's_sign": {"agree": 6, "disagree": 0}, "on_each_pair's_order": {"agree": 14, "disagree": 0, "too_close_to_tell": 1}, "mean_difference": -0.0733, "mean_absolute_difference_as_percent_of_the_mean_size": 0.8, "mean_absolute_difference_in_changes_between_members_as_percent_of_their_mean_size": 17.6}}}, {"quantity": "the wurtzite phase's e33, in C/m²", "methods_and_checks": ["DFT, for one domain at 0 K, from structures that the learned potential PET-MAD proposed. Each functional has its own relaxations. Against measurements, the constants e of stress-free cells in r²SCAN+rVV10 had errors of −13 to +24% (14 values) in AlN and its alloys."], "members": [{"member": "n = 0 (Al48N48)", "r²SCAN+rVV10": 1.51, "r²SCAN": 1.46, "PBEsol": 1.59, "LDA": 1.64, "HSE06": 1.53}, {"member": "n = 2 (Al44Zn2Ge2N48)", "r²SCAN+rVV10": 1.43, "r²SCAN": 1.39, "PBEsol": 1.51, "LDA": 1.56, "HSE06": 1.46}, {"member": "n = 4 (Al40Zn4Ge4N48)", "r²SCAN+rVV10": 1.37, "r²SCAN": 1.32, "PBEsol": 1.44, "LDA": 1.51, "HSE06": 1.39}, {"member": "n = 6 (Al36Zn6Ge6N48)", "r²SCAN+rVV10": 1.22, "r²SCAN": 1.17, "PBEsol": 1.28, "LDA": 1.34, "HSE06": 1.23}, {"member": "n = 8 (Al32Zn8Ge8N48)", "r²SCAN+rVV10": 1.11, "r²SCAN": 1.06, "PBEsol": 1.16, "LDA": 1.22, "HSE06": 1.12}, {"member": "n = 12 (Al24Zn12Ge12N48)", "r²SCAN+rVV10": 0.96, "r²SCAN": 0.9, "PBEsol": 0.98, "LDA": 1.04, "HSE06": 0.97}], "agreement": {"margin": 0.015, "all methods": {"on_each_member's_sign": {"agree": 6, "disagree": 0}, "on_each_pair's_order": {"agree": 15, "disagree": 0}}, "r²SCAN against r²SCAN+rVV10": {"on_each_member's_sign": {"agree": 6, "disagree": 0}, "on_each_pair's_order": {"agree": 15, "disagree": 0}, "mean_difference": -0.05, "mean_absolute_difference_as_percent_of_the_mean_size": 3.9, "mean_absolute_difference_in_changes_between_members_as_percent_of_their_mean_size": 2.6}, "PBEsol against r²SCAN+rVV10": {"on_each_member's_sign": {"agree": 6, "disagree": 0}, "on_each_pair's_order": {"agree": 15, "disagree": 0}, "mean_difference": 0.06, "mean_absolute_difference_as_percent_of_the_mean_size": 4.7, "mean_absolute_difference_in_changes_between_members_as_percent_of_their_mean_size": 10.4}, "LDA against r²SCAN+rVV10": {"on_each_member's_sign": {"agree": 6, "disagree": 0}, "on_each_pair's_order": {"agree": 15, "disagree": 0}, "mean_difference": 0.118, "mean_absolute_difference_as_percent_of_the_mean_size": 9.3, "mean_absolute_difference_in_changes_between_members_as_percent_of_their_mean_size": 9.6}, "HSE06 against r²SCAN+rVV10": {"on_each_member's_sign": {"agree": 6, "disagree": 0}, "on_each_pair's_order": {"agree": 15, "disagree": 0}, "mean_difference": 0.0167, "mean_absolute_difference_as_percent_of_the_mean_size": 1.3, "mean_absolute_difference_in_changes_between_members_as_percent_of_their_mean_size": 3.6}}}, {"quantity": "the wurtzite phase's d33 with its plane clamped, in pm/V", "methods_and_checks": ["DFT, for one domain at 0 K, from structures that the learned potential PET-MAD proposed. Each functional has its own relaxations. Against measurements, the constants d of stress-free cells in r²SCAN+rVV10 had errors of −22 to +28% (9 values) in AlN and its alloys."], "members": [{"member": "n = 0 (Al48N48)", "r²SCAN+rVV10": 3.92, "r²SCAN": 3.81, "PBEsol": 4.48, "LDA": 4.43, "HSE06": 4.02}, {"member": "n = 2 (Al44Zn2Ge2N48)", "r²SCAN+rVV10": 3.73, "r²SCAN": 3.62, "PBEsol": 4.24, "LDA": 4.2, "HSE06": 3.82}, {"member": "n = 4 (Al40Zn4Ge4N48)", "r²SCAN+rVV10": 3.64, "r²SCAN": 3.51, "PBEsol": 4.13, "LDA": 4.1, "HSE06": 3.72}, {"member": "n = 6 (Al36Zn6Ge6N48)", "r²SCAN+rVV10": 3.23, "r²SCAN": 3.1, "PBEsol": 3.64, "LDA": 3.62, "HSE06": 3.3}, {"member": "n = 8 (Al32Zn8Ge8N48)", "r²SCAN+rVV10": 2.92, "r²SCAN": 2.79, "PBEsol": 3.26, "LDA": 3.25, "HSE06": 2.98}, {"member": "n = 12 (Al24Zn12Ge12N48)", "r²SCAN+rVV10": 2.52, "r²SCAN": 2.39, "PBEsol": 2.74, "LDA": 2.74, "HSE06": 2.58}], "agreement": {"margin": 0.05, "all methods": {"on_each_member's_sign": {"agree": 6, "disagree": 0}, "on_each_pair's_order": {"agree": 15, "disagree": 0}}, "r²SCAN against r²SCAN+rVV10": {"on_each_member's_sign": {"agree": 6, "disagree": 0}, "on_each_pair's_order": {"agree": 15, "disagree": 0}, "mean_difference": -0.123, "mean_absolute_difference_as_percent_of_the_mean_size": 3.7, "mean_absolute_difference_in_changes_between_members_as_percent_of_their_mean_size": 1.6}, "PBEsol against r²SCAN+rVV10": {"on_each_member's_sign": {"agree": 6, "disagree": 0}, "on_each_pair's_order": {"agree": 15, "disagree": 0}, "mean_difference": 0.422, "mean_absolute_difference_as_percent_of_the_mean_size": 12.7, "mean_absolute_difference_in_changes_between_members_as_percent_of_their_mean_size": 23.3}, "LDA against r²SCAN+rVV10": {"on_each_member's_sign": {"agree": 6, "disagree": 0}, "on_each_pair's_order": {"agree": 15, "disagree": 0}, "mean_difference": 0.397, "mean_absolute_difference_as_percent_of_the_mean_size": 11.9, "mean_absolute_difference_in_changes_between_members_as_percent_of_their_mean_size": 19.7}, "HSE06 against r²SCAN+rVV10": {"on_each_member's_sign": {"agree": 6, "disagree": 0}, "on_each_pair's_order": {"agree": 15, "disagree": 0}, "mean_difference": 0.0767, "mean_absolute_difference_as_percent_of_the_mean_size": 2.3, "mean_absolute_difference_in_changes_between_members_as_percent_of_their_mean_size": 3.0}}}, {"quantity": "the wurtzite phase's thickness coupling kt², in %", "methods_and_checks": ["DFT, for one domain at 0 K, from structures that the learned potential PET-MAD proposed. Each functional has its own relaxations. Against measurements, the coupling of stress-free cells in r²SCAN+rVV10 had errors of −4 to +94% (7 values) in AlN and its alloys."], "members": [{"member": "n = 0 (Al48N48)", "r²SCAN+rVV10": 6.8, "r²SCAN": 6.4, "PBEsol": 7.6, "LDA": 7.9, "HSE06": 7.1}, {"member": "n = 2 (Al44Zn2Ge2N48)", "r²SCAN+rVV10": 6.1, "r²SCAN": 5.7, "PBEsol": 6.7, "LDA": 7.1, "HSE06": 6.3}, {"member": "n = 4 (Al40Zn4Ge4N48)", "r²SCAN+rVV10": 5.5, "r²SCAN": 5.1, "PBEsol": 6.1, "LDA": 6.5, "HSE06": 5.8}, {"member": "n = 6 (Al36Zn6Ge6N48)", "r²SCAN+rVV10": 4.4, "r²SCAN": 4.0, "PBEsol": 4.8, "LDA": 5.1, "HSE06": 4.5}, {"member": "n = 8 (Al32Zn8Ge8N48)", "r²SCAN+rVV10": 3.6, "r²SCAN": 3.3, "PBEsol": 3.9, "LDA": 4.2, "HSE06": 3.7}, {"member": "n = 12 (Al24Zn12Ge12N48)", "r²SCAN+rVV10": 2.6, "r²SCAN": 2.3, "PBEsol": 2.7, "LDA": 3.0, "HSE06": 2.7}], "agreement": {"margin": 0.15, "all methods": {"on_each_member's_sign": {"agree": 6, "disagree": 0}, "on_each_pair's_order": {"agree": 15, "disagree": 0}}, "r²SCAN against r²SCAN+rVV10": {"on_each_member's_sign": {"agree": 6, "disagree": 0}, "on_each_pair's_order": {"agree": 15, "disagree": 0}, "mean_difference": -0.367, "mean_absolute_difference_as_percent_of_the_mean_size": 7.6, "mean_absolute_difference_in_changes_between_members_as_percent_of_their_mean_size": 2.7}, "PBEsol against r²SCAN+rVV10": {"on_each_member's_sign": {"agree": 6, "disagree": 0}, "on_each_pair's_order": {"agree": 15, "disagree": 0}, "mean_difference": 0.467, "mean_absolute_difference_as_percent_of_the_mean_size": 9.7, "mean_absolute_difference_in_changes_between_members_as_percent_of_their_mean_size": 15.5}, "LDA against r²SCAN+rVV10": {"on_each_member's_sign": {"agree": 6, "disagree": 0}, "on_each_pair's_order": {"agree": 15, "disagree": 0}, "mean_difference": 0.8, "mean_absolute_difference_as_percent_of_the_mean_size": 16.6, "mean_absolute_difference_in_changes_between_members_as_percent_of_their_mean_size": 16.9}, "HSE06 against r²SCAN+rVV10": {"on_each_member's_sign": {"agree": 6, "disagree": 0}, "on_each_pair's_order": {"agree": 15, "disagree": 0}, "mean_difference": 0.183, "mean_absolute_difference_as_percent_of_the_mean_size": 3.8, "mean_absolute_difference_in_changes_between_members_as_percent_of_their_mean_size": 5.7}}}, {"quantity": "the wurtzite phase's C33, in GPa", "methods_and_checks": ["DFT, for one domain at 0 K, from structures that the learned potential PET-MAD proposed. Each functional has its own relaxations. Against measurements, the stiffness of stress-free cells in r²SCAN+rVV10 had errors of −16 to +14% (19 values) in AlN and its alloys."], "members": [{"member": "n = 0 (Al48N48)", "r²SCAN+rVV10": 384.0, "r²SCAN": 384.0, "PBEsol": 354.0, "LDA": 371.0, "HSE06": 381.0}, {"member": "n = 2 (Al44Zn2Ge2N48)", "r²SCAN+rVV10": 385.0, "r²SCAN": 384.0, "PBEsol": 355.0, "LDA": 373.0, "HSE06": 381.0}, {"member": "n = 4 (Al40Zn4Ge4N48)", "r²SCAN+rVV10": 377.0, "r²SCAN": 376.0, "PBEsol": 349.0, "LDA": 367.0, "HSE06": 373.0}, {"member": "n = 6 (Al36Zn6Ge6N48)", "r²SCAN+rVV10": 378.0, "r²SCAN": 375.0, "PBEsol": 351.0, "LDA": 371.0, "HSE06": 373.0}, {"member": "n = 8 (Al32Zn8Ge8N48)", "r²SCAN+rVV10": 381.0, "r²SCAN": 378.0, "PBEsol": 355.0, "LDA": 376.0, "HSE06": 376.0}, {"member": "n = 12 (Al24Zn12Ge12N48)", "r²SCAN+rVV10": 380.0, "r²SCAN": 377.0, "PBEsol": 357.0, "LDA": 379.0, "HSE06": 375.0}], "agreement": {"margin": 1.5, "all methods": {"on_each_member's_sign": {"agree": 6, "disagree": 0}, "on_each_pair's_order": {"agree": 6, "disagree": 4, "too_close_to_tell": 5}}, "r²SCAN against r²SCAN+rVV10": {"on_each_member's_sign": {"agree": 6, "disagree": 0}, "on_each_pair's_order": {"agree": 11, "disagree": 0, "too_close_to_tell": 4}, "mean_difference": -1.83, "mean_absolute_difference_as_percent_of_the_mean_size": 0.5, "mean_absolute_difference_in_changes_between_members_as_percent_of_their_mean_size": 39.0}, "PBEsol against r²SCAN+rVV10": {"on_each_member's_sign": {"agree": 6, "disagree": 0}, "on_each_pair's_order": {"agree": 8, "disagree": 2, "too_close_to_tell": 5}, "mean_difference": -27.3, "mean_absolute_difference_as_percent_of_the_mean_size": 7.2, "mean_absolute_difference_in_changes_between_members_as_percent_of_their_mean_size": 81.4}, "LDA against r²SCAN+rVV10": {"on_each_member's_sign": {"agree": 6, "disagree": 0}, "on_each_pair's_order": {"agree": 7, "disagree": 4, "too_close_to_tell": 4}, "mean_difference": -8.0, "mean_absolute_difference_as_percent_of_the_mean_size": 2.1, "mean_absolute_difference_in_changes_between_members_as_percent_of_their_mean_size": 142.4}, "HSE06 against r²SCAN+rVV10": {"on_each_member's_sign": {"agree": 6, "disagree": 0}, "on_each_pair's_order": {"agree": 12, "disagree": 0, "too_close_to_tell": 3}, "mean_difference": -4.33, "mean_absolute_difference_as_percent_of_the_mean_size": 1.1, "mean_absolute_difference_in_changes_between_members_as_percent_of_their_mean_size": 23.7}}}]}